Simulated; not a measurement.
{"formula": "Ta3NbRu", "space_group": "C2/m", "property": "orbital make-up of the electronic states", "method": {"name": "r²SCAN, with Löwdin's projections of the states", "program": "our DFT code", "known_error": "In our tests on 61 crystals, our DFT code and VASP agreed within 0.05 eV on a centre and 1 point on a share nine times in ten, but another choice of orbitals often changes a share by 10 to 60% of itself, and typically moves a centre by 0.1 eV, or by 0.3 for an early metal's d and 0.7 for a metal's p."}, "notes": ["Our DFT code projects the states on free atoms' orbitals, made orthogonal by Löwdin's method, and our own script averages over energy, so counts and shares are approximate.", "A shell's centre is the mean energy of the middle 80% of its filled states, over all its element's atoms, and its marks are the means around their 10% and 90% points. Its count includes its share of the bonds, so a formally empty shell has one too.", "Energies are from the Fermi level, and states are counted down to −12 eV, or −17 for Ta 5d and Nb 4d. A shell may have gaps between its marks, so its centre is a mean and needn't be a level. Weight in a distant band can pull a mark far out, and the centre too.", "Densities of states are of both spins, and are converged to about 5%, except beside narrow peaks and in dips. Those at the Fermi level are averaged over about 0.1 eV, so beside a steep edge they take in its tail.", "The rest of the states lies in shells that aren't named, such as most elements' outer s, or in no orbital, as between the atoms. Most metals' empty p shells aren't projected on, so their neighbours' counts and shares take in part of that weight.", "These states are calculated without spin–orbit coupling, which would split Ta 5d."], "values": {"filled_shells": {"Ta 5d": {"electrons_per_atom": 3.9, "centre_eV": -2.26, "lower_mark_eV": -4.4, "upper_mark_eV": -0.6}, "Nb 4d": {"electrons_per_atom": 4.4, "centre_eV": -1.9, "lower_mark_eV": -4.0, "upper_mark_eV": -0.5}, "Ru 4d": {"electrons_per_atom": 7.2, "centre_eV": -3.11, "lower_mark_eV": -4.7, "upper_mark_eV": -1.4}}, "states_at_the_fermi_level_per_eV_per_atom": 0.52, "mean_states_per_eV_per_atom_in_ranges_from_the_fermi_level": {"−1.5 to 0 eV": 1.04, "−0.3 to 0 eV": 0.62, "0 to 0.3 eV": 0.53, "0 to 1.5 eV": 0.79}, "shares_at_the_fermi_level_percent": {"Ta 5d": 54, "Nb 4d": 18, "Ru 4d": 11, "the rest": 18}, "states_at_the_fermi_level_per_eV_per_atom_of_its_element": {"Ta 5d": 0.47, "Nb 4d": 0.46, "Ru 4d": 0.29}}, "structure": {"cell": {"a": 9.764, "b": 4.565, "c": 7.911, "beta": 104.91}, "sites": [["Ta", "4i", 0.0565, 0, 0.3449], ["Ta", "4i", 0.2488, 0, 0.7558], ["Ta", "4i", 0.4408, 0, 0.1417], ["Nb", "4i", 0.3542, 0, 0.4526], ["Ru", "4i", 0.1555, 0, 0.0533]], "relaxed_in": "r²SCAN", "starting_structure": "a calculated one from the Alexandria database"}, "ground_state": {"method": "r²SCAN", "program": "our DFT code", "energy_above_hull_meV_per_atom": 50, "magnetic_order": "none"}, "notes_on_the_results": {"notes": ["Within 1.5 eV of the Fermi level the density of states, per eV and atom and averaged over about 0.1 eV, is highest (1.44) at −0.95 eV. Within 1.5 eV of the Fermi level it is lowest (0.51) at +0.05 eV."]}, "run_times": {"this_property": ["Our DFT code, r²SCAN single point with density of states (10 atoms, 405 k-points, 2,304-point k-mesh for the density of states): 54 s on 16 vCPUs (AMD EPYC)."]}}